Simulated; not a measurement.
{"formula": "LaIrCuAl5", "space_group": "Imm2", "property": "Bader charges", "method": {"name": "r²SCAN, with Bader's analysis of the density", "program": "our DFT code", "known_error": "In our tests on over 100 crystals, our DFT code's and VASP's mean charges of an element differed by 0.01 e in the median, and by about 0.3 e at most, in perchlorates, where our DFT code's match a calculation with all the electrons."}, "notes": ["Sites are numbered by element in the order of the structure's list, and are given only where an element's atoms differ by 0.05 e or more.", "A Bader charge is not an oxidation state: in a salt it's usually smaller, and in an alloy it also counts how the atoms share the space.", "Our own script averages the atoms' charges, and gives any maximum of the density on a bond between two like atoms of a non-metal or metalloid to those atoms.", "Electrons between the atoms, as in an electride, count as an atom's unless the density has a maximum there.", "The values leave out spin–orbit coupling."], "values": {"mean_charges_e": {"La": 1.49, "Ir": -4.69, "Cu": -2.8, "Al": 1.2}, "charges_of_unlike_sites_e": {"Al1": 1.27, "Al2": 1.37, "Al3": 1.01}, "mean_basin_volumes_Å3": {"La": 22.7, "Ir": 38.5, "Cu": 26.6, "Al": 11.3}}, "structure": {"cell": {"a": 4.076, "b": 7.175, "c": 9.867}, "sites": [["La", "2a", 0, 0, 0], ["Ir", "2b", 0, 0.5, 0.2294], ["Cu", "2b", 0, 0.5, 0.7503], ["Al", "2b", 0, 0.5, 0.9878], ["Al", "4d", 0, 0.1867, 0.6525], ["Al", "4d", 0, 0.1897, 0.3407]], "relaxed_in": "r²SCAN", "starting_structure": "a calculated one from the Open Quantum Materials Database"}, "ground_state": {"method": "r²SCAN", "program": "our DFT code", "energy_above_hull_meV_per_atom": 25, "magnetic_order": "none"}, "run_times": {"this_property": ["Our DFT code, r²SCAN single point with Bader charges (8 atoms, 640 k-points): 44 s on 4 vCPUs (AMD EPYC)."]}}